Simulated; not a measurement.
{"formula": "YNiZnGe2", "space_group": "I-4m2", "property": "plasma frequency and Fermi velocity", "method": {"name": "r²SCAN", "program": "The DFT code and BoltzTraP2 26.3.1", "known_error": "In our tests on 28 metals, its plasma frequencies missed the measured ones by 13% in the median and were mostly too high, most of all in the magnets Fe and FeSn, at 1.7 and 2.6 times the measured."}, "notes": ["BoltzTraP2 interpolated the bands from 264 irreducible k-points. The sums over the Fermi surface are at 300 K, without spin–orbit coupling. The plasma frequency is Drude's, unscreened. All electrons are taken to have one mean free path λ, which isn't calculated. Correlations that make electrons heavier are left out."], "structure": {"cell": {"a": 4.012, "c": 10.41}, "sites": [["Y", "2a", 0, 0, 0], ["Ni", "2c", 0, 0.5, 0.25], ["Zn", "2d", 0, 0.5, 0.75], ["Ge", "4e", 0, 0, 0.3814]], "relaxed_in": "r²SCAN", "starting_structure": "a calculated one from the Alexandria database"}, "values": {"plasma_frequency_eV": 4.12, "rms_fermi_velocity_1e5_m_per_s": 7.05, "resistivity_times_mean_free_path_1e-16_ohm_m2": 20.9, "lowest_plasma_frequency_eV": 3.54, "highest_plasma_frequency_eV": 4.39, "resistivity_times_mean_free_path_along_best_axis_1e-16_ohm_m2": 19.4, "resistivity_times_mean_free_path_along_worst_axis_1e-16_ohm_m2": 24.4}, "ground_state": {"method": "r²SCAN", "program": "dft", "energy_above_hull_meV_per_atom": 22, "magnetic_order": "none"}, "notes_on_the_results": {"notes": ["The plasma frequency is 4.39 eV in the ab plane and 3.54 along c, with a root mean square of 4.12. On their own k-mesh, these sums have 0.22 states per eV and atom at the Fermi level.", "The resistivity times λ is 19.4 × 10⁻¹⁶ Ω m² in the ab plane and 24.4 along c, with a harmonic mean of 20.9."]}, "run_times": {"this_property": ["r²SCAN single point with band energies, 3 runs (5 atoms, 512 k-points): from 10 s (bands at 89 k-points) to 26 s (bands at 320 k-points) on 4 vCPUs (AMD EPYC), summing to 59 s.", "BoltzTraP2, band interpolation and Boltzmann transport, 2 runs (5 atoms, 2 bands): 5 s (89 irreducible k-points) and 5 s (264 irreducible k-points) on 4 vCPUs (AMD EPYC).", "Together these used 4.6 vCPU-minutes."]}}